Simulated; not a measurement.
{"formula": "Gd2Zn6Ge3", "space_group": "P-62m", "property": "Mössbauer parameters", "of": {"nucleus": "155Gd"}, "method": {"name": "r²SCAN", "program": "dft", "known_error": "In our tests its isomer shifts missed 17 measured ones by 0.02 mm/s on average, of a range of 0.7."}, "notes": ["The parameters are for atoms at rest. Velocities are for the γ ray of 86.5 keV. The coupling is eQVzz, for the ground level's tabulated quadrupole moment Q of +1270 mb (Stone, IAEA, INDC(NDS)-0833, 2021).", "The isomer shift is against a source in SmPd₃, from the density at the nucleus by a straight line that is fitted to the measured shifts of 17 sites. Thirteen of those sites are in closely related silicides, and none is in an oxide. In our tests on three metals, Vzz was 0.4 to 1.6 times the measured one.", "Spin–orbit coupling is left out, which can move the gradients at and beside Gd. In our tests it moved some heavy elements' by next to nothing, and Bi's in Bi₂Se₃ by over half.", "The gradients are those of the magnetic state, whose order, uneven filling of the orbitals or slight distortion can give a site a gradient or an asymmetry that the structure's symmetry forbids.", "The remaining notes are on the crystal's structure and ground state.", "r²SCAN can choose the wrong magnetic order in a metal."], "values": {"sites": {"Gd": {"isomer_shift_mm_per_s": 0.66, "quadrupole_coupling_mm_per_s": -2.44, "Vzz_1e21_V_per_m2": -5.55, "asymmetry": 0, "Vzz_axis": "along c"}}}, "structure": {"cell": {"a": 7.545, "c": 4.013}, "sites": [["Gd", "2c", "1/3", "2/3", 0], ["Zn", "3f", 0.1898, 0, 0], ["Zn", "3g", 0.7134, 0, 0.5], ["Ge", "3g", 0.3853, 0, 0.5]], "relaxed_in": "r²SCAN", "starting_structure": "a measured one from the Crystallography Open Database"}, "ground_state": {"method": "r²SCAN", "program": "dft", "energy_above_hull_meV_per_atom": 0, "magnetic_order": "antiferromagnetic"}, "notes_on_the_results": {"notes": ["No hyperfine field is given, since in our tests at Eu and Gd its contact part was 3 to 8 times the whole measured field."]}, "run_times": {"this_property": ["r²SCAN single point with electric field gradients, 2 runs (22 atoms, spin-polarised): 58 s (294 k-points) and 1.7 min (648 k-points) on 16 vCPUs (AMD EPYC)."]}}